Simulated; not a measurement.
{"formula": "Hf2MoZn", "space_group": "P4/mmm", "property": "electric field gradients and quadrupole couplings", "method": {"name": "r²SCAN", "program": "dft", "known_error": "In our tests on 74 crystals, 83 quadrupole couplings of various elements lay typically 10% from the measured ones, and within 25% four times in five, though small ones can be far off."}, "notes": ["The gradients are for atoms at rest. Vzz is the tensor's principal value of largest size. A coupling is the size of eQVzz/h, for the isotope's tabulated quadrupole moment Q (Stone, IAEA, INDC(NDS)-0833, 2021).", "Spin–orbit coupling is left out, which can move the gradients at and beside Hf. In our tests it moved some heavy elements' by next to nothing, and Bi's in Bi₂Se₃ by over half."], "caution": "Some of these results are doubtful; see the notes after them.", "structure": {"cell": {"a": 3.37, "c": 6.402}, "sites": [["Hf", "2g", 0, 0, 0.2405], ["Mo", "1c", 0.5, 0.5, 0], ["Zn", "1d", 0.5, 0.5, 0.5]], "relaxed_in": "r²SCAN", "starting_structure": "a calculated one from the Open Quantum Materials Database"}, "values": {"sites": {"Hf": {"Vzz_1e21_V_per_m2": 6.64, "asymmetry": 0.0, "isotope": "177Hf", "quadrupole_coupling_size_MHz": 541, "highest_NQR_line_MHz": 116}, "Mo": {"Vzz_1e21_V_per_m2": 9.92, "asymmetry": 0.0, "isotope": "95Mo", "quadrupole_coupling_size_MHz": 5.28, "highest_NQR_line_MHz": 1.58}, "Zn": {"Vzz_1e21_V_per_m2": -2.12, "asymmetry": 0.0, "Vzz_axis": "along c (towards a neighbouring Mo)", "isotope": "67Zn", "quadrupole_coupling_size_MHz": 6.26, "highest_NQR_line_MHz": 1.88}}}, "ground_state": {"method": "r²SCAN", "program": "dft", "energy_above_hull_meV_per_atom": 6, "magnetic_order": "none"}, "notes_on_the_results": {"notes": ["At Hf and Mo, a coarser mesh of k-points may change the gradient by up to a quarter, or by 0.04 × 10²¹ V/m² where it is small."]}, "run_times": {"this_property": ["r²SCAN single point with electric field gradients (4 atoms, 13,824 k-points): 22 s on 16 vCPUs (AMD EPYC).", "r²SCAN single point with electric field gradients (4 atoms, 5,202 k-points): 34 s on 4 vCPUs (AMD EPYC).", "Together these used 8.1 vCPU-minutes."]}}